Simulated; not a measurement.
{"formula": "Y2I2Cl", "space_group": "C2/m", "property": "electric field gradients and quadrupole couplings", "method": {"name": "r²SCAN+rVV10", "program": "dft", "known_error": "In our tests on 74 crystals, 83 quadrupole couplings of various elements lay typically 10% from the measured ones, and within 25% four times in five, though small ones can be far off."}, "notes": ["The gradients are for atoms at rest. Vzz is the tensor's principal value of largest size. A coupling is the size of eQVzz/h, for the isotope's tabulated quadrupole moment Q (Stone, IAEA, INDC(NDS)-0833, 2021). A site's number counts its element's sites in the structure's order.", "Spin–orbit coupling is left out, which can move the gradients at and beside I. In our tests it moved some heavy elements' by next to nothing, and Bi's in Bi₂Se₃ by over half."], "caution": "The crystal's structure or ground state is in some doubt; see the notes after the results.", "values": {"sites": {"Y1": {"Vzz_1e21_V_per_m2": 1.23, "asymmetry": 0.12}, "Y2": {"Vzz_1e21_V_per_m2": 2.07, "asymmetry": 0.72}, "I1": {"Vzz_1e21_V_per_m2": 11.5, "asymmetry": 0.31, "isotope": "127I", "quadrupole_coupling_size_MHz": 191, "highest_NQR_line_MHz": 56.4}, "I2": {"Vzz_1e21_V_per_m2": 12.6, "asymmetry": 0.31, "isotope": "127I", "quadrupole_coupling_size_MHz": 210, "highest_NQR_line_MHz": 61.8}, "Cl": {"Vzz_1e21_V_per_m2": -1.54, "asymmetry": 0.59, "Vzz_axis": "at 79° to its shortest bond (to Y)", "isotope": "35Cl", "quadrupole_coupling_size_MHz": 3.04, "highest_NQR_line_MHz": 1.61}}}, "structure": {"cell": {"a": 17.116, "b": 4, "c": 12.001, "beta": 123.98}, "sites": [["Y", "4i", 0.081, 0, 0.4664], ["Y", "4i", 0.3659, 0, 0.2262], ["I", "4i", 0.1448, 0, 0.9866], ["I", "4i", 0.2548, 0, 0.3591], ["Cl", "4i", 0.4568, 0, 0.7141]], "relaxed_in": "r²SCAN+rVV10", "starting_structure": "a calculated one from the Open Quantum Materials Database"}, "ground_state": {"method": "r²SCAN+rVV10", "program": "dft", "energy_above_hull_meV_per_atom": 41, "magnetic_order": "none"}, "notes_on_the_results": {"notes": ["By Löwdin's projections, Cl's p orbital along the axis of Vzz holds 1.82 electrons, and the two across it 1.80 each on average. These counts move charge from anions to cations, so they compare only between sites with like neighbours, and to about 0.03 electron. In our tests an imbalance of under 0.2 electron followed the gradient poorly.", "The remaining notes are on the crystal's structure and ground state.", "At its size, the gap in r²SCAN+rVV10 is typically 20 to 40% too narrow, by our tests, and can be under half the real one."]}, "run_times": {"this_property": ["r²SCAN+rVV10 single point with electric field gradients (10 atoms, 120 k-points): 12 s on 16 vCPUs (Intel Xeon).", "r²SCAN+rVV10 single point (10 atoms, 120 k-points): 14 s on 16 vCPUs (Intel Xeon).", "Together these used 6.9 vCPU-minutes."]}}